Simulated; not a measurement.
{"formula": "BaGdZn3GaO7", "space_group": "P6_3mc", "property": "magnetic ordering temperature, exchange couplings and magnons", "method": {"name": "r²SCAN fit to collinear orders' energies, with a classical Monte Carlo", "program": "The DFT code and UppASD 6.0.2", "known_error": "Our tests had too few crystals with such spins to give its error."}, "notes": ["These values belong to the calculated collinear order, which may well not be the real one, and another order would have others.", "The couplings are from the energies of collinear orders, with the relaxed crystal held. 10 runs were made, in cells of up to 52 atoms. The k-meshes have 12 to 48 points.", "The remaining notes are on the crystal's structure and ground state.", "The gap in r²SCAN is typically 20 to 30% too narrow, by our tests.", "r²SCAN can choose the wrong magnetic order, or give one to a crystal that really has none."], "caution": "The crystal's structure or ground state is in some doubt; see the notes after the results.", "values": {"curie_temperature_K": null}, "structure": {"cell": {"a": 6.367, "c": 10.38}, "sites": [["Ba", "2b", "1/3", "2/3", 0], ["Gd", "2b", "1/3", "2/3", 0.3469], ["Zn", "6c", 0.1701, 0.8299, 0.6614], ["Ga", "2a", 0, 0, 0.4113], ["O", "2a", 0, 0, 0.2311], ["O", "6c", 0.1573, 0.8427, 0.4704], ["O", "6c", 0.4935, 0.5065, 0.2089]], "relaxed_in": "r²SCAN", "starting_structure": "a calculated one from the Open Quantum Materials Database"}, "ground_state": {"method": "r²SCAN", "program": "dft", "energy_above_hull_meV_per_atom": 0, "magnetic_order": "ferromagnetic", "kind_of_order_is_decided_in_this_method": false}, "notes_on_the_results": {"notes": ["They are fitted to E = −Σ J e·e over pairs of unit vectors, so a positive J favours parallel spins. There are 3 couplings, out to 9.0 Å, which take in those of longer bonds. Of the couplings, 1 is too small to tell from none, and taken as none. The fit misses the energies by 0.00 meV per spin, where those energies span 0.05 meV per spin. The spins are Gd 7.0 μB, by the orders' net moments.", "No coupling reaches 0.01 meV, so its spins are as good as free, and there are no values.", "The remaining notes are on the crystal's structure and ground state.", "The magnetic order is undecided, since the lowest states are too close to rank with confidence.", "The gap depends on the order: in r²SCAN and on the same k-points, another state, with opposed spins and no net moment, has a gap that is 0.06 eV wider."]}, "run_times": {"this_property": ["r²SCAN single point, 2 runs (26 atoms, 48 k-points, spin-polarised): 43 s each on 4 vCPUs (AMD EPYC).", "r²SCAN single point, 8 runs (52 atoms, spin-polarised): from 25 s (16 k-points) to 42 s (32 k-points) on 16 vCPUs (AMD EPYC), summing to 4.5 min.", "Together these used 77 vCPU-minutes."]}}